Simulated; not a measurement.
{"formula": "Ta3VCr7Al", "space_group": "P3m1", "property": "optical response and colour of a metal", "method": {"name": "r²SCAN", "program": "dft", "known_error": "In our tests on 21 metals, its reflectance near 633 nm missed the measured one by 4 percentage points in the median, but by 19 to 28 in copper, TiN and AuAl₂, and in an earlier test by 38 in VN."}, "notes": ["The spectrum is that of independent particles, without local fields or spin–orbit coupling. The free electrons' damping isn't calculated, but taken as 0.1 eV. The transitions between bands are smeared by 0.1 eV, and their lifetimes, which would smooth peaks and dips, are left out.", "A reflectance is a flat surface's at normal incidence, and the colour is that of its mirror reflection in daylight. They and ε are means over polarisations. The film is free-standing and has that mean ε, and the sunlight is AM1.5G. The sphere is far smaller than the wavelength, and a value for a range is a mean over photon energy.", "The lowest plasmon is taken as the first energy at which ε₁ rises through zero with an ε₂ under 2, or under 5 if that zero is sharp. The strongest peak of energy loss can lie far higher. Over 8 eV ε₁ often grazes zero, so the plasmon can be many eV wide, and another zero could have counted. Its energy hasn't been tested against measurement.", "The remaining notes are on the crystal's structure and ground state.", "r²SCAN puts the magnetic metals Cr, Fe and Co too low in energy beside many of their compounds, so one that has been made can seem unstable, most of all where that element is among its competing phases."], "structure": {"cell": {"a": 4.855, "c": 7.98}, "sites": [["Ta", "1a", 0, 0, 0], ["Ta", "1a", 0, 0, 0.3786], ["Ta", "1b", "1/3", "2/3", 0.501], ["V", "1c", "2/3", "1/3", 0.9381], ["Cr", "1c", "2/3", "1/3", 0.4398], ["Cr", "3d", 0.496, 0.504, 0.1901], ["Cr", "3d", 0.8364, 0.1636, 0.6883], ["Al", "1b", "1/3", "2/3", 0.8739]], "relaxed_in": "r²SCAN", "starting_structure": "a calculated one, made by putting other elements into a structure from the Materials Project or the Crystallography Open Database and relaxing it with the learned potential PET-OMat"}, "values": {"unscreened_plasma_energy_of_free_electrons_eV": 3.12, "least_unscreened_plasma_energy_over_polarisations_eV": 3.02, "polarisation_of_plasmon_and_onset": "none, as they are those of the mean ε", "lowest_plasmon_eV": 21.05, "interband_onset_eV": null, "reflectance_percent": {"450 nm": 62, "550 nm": 60, "633 nm": 59, "650 nm": 59}, "permittivity_at_633_nm": {"ε1": 7.3, "ε2": 34}, "interband_ε2": {"0.5 eV": 68, "0.75 eV": 60, "1 eV": 53, "1.25 eV": 44, "1.5 eV": 37, "2 eV": 34, "3 eV": 23, "5 eV": 12}, "colour_CIELAB": {"L*": 82, "a*": 0, "b*": -1, "C*": 1}, "sunlight_absorbed_by_an_opaque_piece_percent": 38, "daylight_through_a_10_nm_film_percent": 12, "width_of_hyperbolic_range_eV": 0.0, "absorption_of_a_small_sphere_in_water_um2_per_um3": {"400 to 700 nm": 8.6, "700 to 1350 nm": 3.2}, "mean_interband_ε2_from_800_to_2500_nm": 52}, "ground_state": {"method": "r²SCAN", "program": "dft", "energy_above_hull_meV_per_atom": 155, "magnetic_order": "none"}, "notes_on_the_results": {"notes": ["The free electrons' plasma energy is 3.12 eV (3.0 across c and 3.3 along c). The mean ε₁ first rises through zero at 0.35 eV, but with an ε₂ of 76 that is too damped to count as a plasmon. The lowest zero that is sharp, or has little loss, is the plasmon at 21.05 eV.", "The mean ε₂ of the transitions between bands is already over 1 at 0.3 eV, the lowest energy that is looked at, so no onset is given. A clear window, in which it stays under 1 just above the plasmon, is looked for only where the plasmon lies under 5 eV.", "At 633 nm, depending on the polarisation, it reflects 60% across c and 58% along c, a contrast of 2 points.", "The absorption of a small sphere of it in water has no strong, clear peak between 0.5 and 5 eV, but rises to 42 μm² per μm³ by 5 eV. The sphere's plasmon needs ε₁ near −3.5 and a small ε₂.", "From 0.33 eV to 0.42 eV, ε₁ is negative for one polarisation and positive for another, and that is the widest of several such stretches. But to count as hyperbolic it has to be larger in size than ε₂ in both, and no such range is 0.05 eV wide. Within that stretch it comes nearest at 0.37 eV, where ε is 20 + 78i across c and −16 + 65i along c."]}, "run_times": {"this_property": ["r²SCAN single point with independent-particle optics (12 atoms, 450 k-points, 184 bands, k·p interpolation between the k-points): 3.0 min on 4 vCPUs (AMD EPYC)."]}}